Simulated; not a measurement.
{"formula": "K4(H2P2O7)2·H2O", "space_group": "C2/c", "property": "band gap", "method": {"name": "HSE06, without phonons or spin–orbit coupling, but for the values that name the coupling", "program": "dft"}, "notes": ["HSE06's band edges were sought on its k-mesh, at points where the ground state's bands lie at or near their edges, and where its own levels pointed to a narrower gap. So a place that symmetry doesn't fix is usually taken from those bands, and is only rough.", "Coordinates of k are in the reciprocal axes of the conventional cell."], "values": {"band_gap_eV": 7.12, "gap_type": "indirect", "valence_top_at": "near k = (0, 0.5, 0)", "conduction_bottom_at": "Γ", "least_direct_gap_eV": 7.21, "least_direct_gap_at": "Γ", "band_gap_with_spin_orbit_eV": 7.12}, "structure": {"cell": {"a": 18.031, "b": 6.925, "c": 14.262, "beta": 121.07}, "sites": [["K", "8f", 0.0164, 0.2233, 0.3961], ["K", "8f", 0.2232, 0.4079, 0.3711], ["H", "8f", 0.0494, 0.4122, 0.7868], ["H", "8f", 0.0911, 0.2983, 0.65], ["H", "8f", 0.1461, 0.2398, 0.9665], ["P", "8f", 0.1409, 0.0937, 0.7846], ["P", "8f", 0.1697, 0.4456, 0.0939], ["O", "4e", 0, 0.5009, 0.25], ["O", "8f", 0.0828, 0.1565, 0.6608], ["O", "8f", 0.1112, 0.4856, 0.1377], ["O", "8f", 0.1142, 0.1009, 0.3003], ["O", "8f", 0.148, 0.2394, 0.0389], ["O", "8f", 0.1444, 0.2548, 0.8581], ["O", "8f", 0.1751, 0.4044, 0.5224], ["O", "8f", 0.2354, 0.0826, 0.7962]], "relaxed_in": "r²SCAN", "starting_structure": "a calculated one from the Materials Project"}, "ground_state": {"method": "r²SCAN", "program": "dft", "energy_above_hull_meV_per_atom": 14, "band_gap_eV": 6.01, "magnetic_order": "none"}, "notes_on_the_results": {"notes": ["Spin–orbit coupling doesn't change the gap in r²SCAN on this structure, and so is taken not to change HSE06's."], "on_the_method": {"known_error": "In our tests on 19 crystals other than halides to which it gave over 6 eV, HSE06 missed the measured gap, mostly an edge of absorption, by 0.65 eV on average, and was usually too narrow."}}, "run_times": {"this_property": ["HSE06 single point with band energies (58 atoms, 12 k-points, bands at 5 k-points): 36 s on 32 vCPUs (AMD EPYC).", "r²SCAN+SOC single point with band energies (58 atoms, 24 k-points, with a search for the band edges over many further k-points): 55 s on 16 vCPUs (AMD EPYC).", "Together these used 34 vCPU-minutes.", "Of these, the runs added for a study of the band edges with spin–orbit coupling (methods run: r²SCAN+SOC) used 15 vCPU-minutes.", "A calculation may also rest on runs that weren't added for it."]}}